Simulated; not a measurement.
{"formula": "TbCo3Ga2", "space_group": "P6/mmm", "property": "relaxed structure and formation energy", "method": {"name": "r²SCAN", "program": "our DFT code", "known_error": "On magnetic metals in our tests, it missed measured formation enthalpies by 0.08 eV per atom and volumes by 2% on average. Its competing phases and elements may have used any of our builds. Put on one zero, their energies agreed within 0.13 meV per atom in nine of ten, but about one magnetic run in fifty ended in another state."}, "notes": ["A learned potential took the relaxation's first steps, and DFT finished it. No distortion of lower symmetry was looked for, except any that an order of spins or orbitals brings, so the crystal may be unstable against one.", "The hull is built from a list of measured and predicted phases of these elements, in the same method. Most of those were relaxed by a learned potential and then loosely by DFT, which in a few left the potential's cell as it was.", "The states at the Fermi level are averaged over about 0.1 eV.", "A label such as Tb1 counts that element's sites, in the structure's order.", "The formation energy is relative to hcp Tb (taken without spin, though weak 5d moments would lower that metal by about 20 meV per atom in r²SCAN with 4f frozen), ferromagnetic fcc Co (lower in r²SCAN than its usual form) and α-Ga.", "The relaxed crystal is itself among the listed phases, one from the Materials Project.", "Tb is calculated as trivalent, with its 4f electrons held in the core, so their moment and levels are left out. Its PAW file is pslibrary's, regenerated with an added f projector that was set by agreement with VASP.", "Holding 4f in the core leaves false steps in formation energy from one lanthanide to the next. The energy above the hull mostly cancels these steps. r²SCAN puts the magnetic metals Cr, Fe and Co too low in energy beside many of their compounds, so one that has been made can seem unstable, most of all where that element is among its competing phases. In our tests, the formation energies of CoSb, Co₂P, Zr₂Co, HfCo₂, FeGe, FeSi and Cr₃Si lay about 0.1 to 0.2 eV per atom above measured ones, but those of Pt's alloys with Cr or Fe (CrPt₃, FePt, FePt₃ and Fe₃Pt) lay about as far below. A frozen 4f shell overstates the lanthanides' contraction.", "r²SCAN can give a metal moments that are too large, or that the real one lacks, and can choose the wrong order."], "values": {"formation_energy_eV_per_atom": -0.32, "energy_above_hull_meV_per_atom": 72, "band_gap_eV": 0.0, "states_at_fermi_level_per_eV_per_atom": 0.57, "unenhanced_sommerfeld_coefficient_mJ_per_K2_per_mol_of_atoms": 1.34, "density_g_per_cm3": 8.9, "volume_Å3_per_atom": 14.78, "magnetic_order_without_4f_moments": "antiferromagnetic", "kind_of_order_is_decided_in_this_method": true, "net_moment_without_4f_moments_μB_per_formula_unit": 0.0, "dimensions_of_bonding": 3, "is_polar": false, "nearest_neighbours_Å": {"Co–Co": 2.4, "Co–Ga": 2.46, "Tb–Co": 2.81}, "neighbours": {"Tb1": "6 Co at 2.81 Å and 12 Ga at 3.35 Å", "Tb2": "12 Co (6 at 3.01 and 6 at 3.22 Å) and 6 Ga at 3.04 Å", "Co1": "4 Co at 2.40 Å, 4 Ga at 2.62 Å and 4 Tb at 3.22 Å", "Co2": "4 Co (2 at 2.40 and 2 at 2.81 Å), 4 Ga at 2.46 Å and 3 Tb (1 at 2.81 and 2 at 3.01 Å)", "Ga": "6 Co (4 at 2.46 and 2 at 2.62 Å), 2 Ga at 2.70 Å and 4 Tb (2 at 3.04 and 2 at 3.35 Å)"}, "shortest_distances_of_other_pairs_Å": {"Tb–Tb": 3.99}, "lowest_mixture_of_other_formulas": [{"formula": "TbGa2", "space_group": "P6/mmm", "share_of_atoms": 0.5, "formation_energy_eV_per_atom": -0.785, "structure_is_from": "the Materials Project"}, {"formula": "Co", "share_of_atoms": 0.5}], "energy_above_that_mixture_meV_per_atom": 72}, "structure": {"cell": {"a": 8.773, "c": 3.991}, "sites": [["Tb", "1a", 0, 0, 0], ["Tb", "2d", "1/3", "2/3", 0.5], ["Co", "3f", 0.5, 0, 0], ["Co", "6l", 0.1852, 0.3704, 0], ["Ga", "6k", 0.3074, 0, 0.5]], "relaxed_in": "r²SCAN", "before_relaxation": {"source": "a calculated one from the Materials Project", "space_group": "P6/mmm", "cell": {"a": 8.987, "c": 3.828}, "sites": [["Tb", "1a", 0, 0, 0], ["Tb", "2d", "1/3", "2/3", 0.5], ["Co", "3f", 0.5, 0, 0], ["Co", "6l", 0.1833, 0.3666, 0], ["Ga", "6k", 0.3159, 0, 0.5]]}}, "notes_on_the_results": {"notes": ["Another structure of this formula, one from the Materials Project in space group P6/mmm too but with its atoms arranged differently, lies 19 meV per atom below the crystal. That structure has a formation energy of −0.340 eV per atom and 15.1 Å³ per atom, and is listed with 18 atoms in its primitive cell. On its own mesh of k-points, that structure's gap is zero in r²SCAN."]}, "run_times": {"relaxation_and_ground_state": ["The learned potential PET-OMat, first guess at the structure, which DFT may not use (18 atoms): 11 s on 4 vCPUs (AMD EPYC).", "Our DFT code, r²SCAN single point, 6 runs (18 atoms): from 16 s (144 k-points, light settings) to 44 s (144 k-points, spin-polarised, light settings) on 4 vCPUs (AMD EPYC), summing to 2.9 min.", "Our DFT code, r²SCAN single point, 41 runs (spin-polarised): from 16 s to 2.3 min (both of those: 18 atoms, 144 k-points, light settings) on 16 vCPUs (AMD EPYC), summing to 33 min.", "Our DFT code, r²SCAN relaxation, 4 runs (spin-polarised): from 40 s (18 atoms, 468 k-points, 4 steps) to 2.7 min (36 atoms, 5×5×5 k-mesh, 9 steps) on 16 vCPUs (AMD EPYC), summing to 5.2 min.", "Our DFT code, r²SCAN single point with band energies (36 atoms, 252 k-points, bands at 68 k-points, spin-polarised): 1.8 min on 16 vCPUs (AMD EPYC).", "Together these used 11 vCPU-hours."]}}